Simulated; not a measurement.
{"formula": "Y2TiPt4Ga3", "space_group": "P-4m2", "property": "Bader charges", "method": {"name": "r²SCAN, with Bader's analysis of the density", "program": "our DFT code", "known_error": "In our tests on over 100 crystals, our DFT code's and VASP's mean charges of an element differed by 0.01 e in the median, and by about 0.3 e at most, in perchlorates, where our DFT code's match a calculation with all the electrons."}, "notes": ["Sites are numbered by element in the order of the structure's list, and are given only where an element's atoms differ by 0.05 e or more.", "A Bader charge is not an oxidation state: in a salt it's usually smaller, and in an alloy it also counts how the atoms share the space.", "Our own script averages the atoms' charges, and gives any maximum of the density on a bond between two like atoms of a non-metal or metalloid to those atoms.", "Electrons between the atoms, as in an electride, count as an atom's unless the density has a maximum there.", "The values leave out spin–orbit coupling."], "caution": "The crystal's structure or ground state is in some doubt; see the notes after the results.", "structure": {"cell": {"a": 4.068, "c": 11.109}, "sites": [["Y", "2g", 0, 0.5, 0.2578], ["Ti", "1a", 0, 0, 0], ["Pt", "1c", 0.5, 0.5, 0.5], ["Pt", "1d", 0, 0, 0.5], ["Pt", "2g", 0, 0.5, 0.8562], ["Ga", "1b", 0.5, 0.5, 0], ["Ga", "2g", 0, 0.5, 0.6341]], "relaxed_in": "r²SCAN", "starting_structure": "a calculated one from the Alexandria database"}, "values": {"mean_charges_e": {"Y": 1.82, "Ti": 1.45, "Pt": -1.48, "Ga": 0.28}, "charges_of_unlike_sites_e": {"Pt1": -0.97, "Pt2": -0.97, "Pt3": -2.0, "Ga1": 0.19, "Ga2": 0.33}, "mean_basin_volumes_Å3": {"Y": 15.5, "Ti": 10.7, "Pt": 24.7, "Ga": 14.4}}, "ground_state": {"method": "r²SCAN", "program": "our DFT code", "energy_above_hull_meV_per_atom": 54, "magnetic_order": "ferromagnetic", "kind_of_order_is_decided_in_this_method": false}, "notes_on_the_results": {"notes": ["The remaining notes are on the crystal's structure and ground state.", "The magnetic order is undecided, since the lowest states are too close to rank with confidence. DFT often gives a metal weak moments that the real one lacks, so this one's may not be real.", "Spin–orbit coupling takes the ground state's largest spin moment from 0.30 to 0.19 μB."]}, "run_times": {"this_property": ["Our DFT code, r²SCAN single point with Bader charges (10 atoms, 576 k-points, spin-polarised): 73 s on 16 vCPUs (AMD EPYC)."]}}